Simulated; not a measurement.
{"material": "amorphous SiO₂/largely crystalline HfO₂ with an oxide layer of 75% Tb and 25% Ca", "family": "dipole layers between amorphous silica and largely crystalline hafnia", "design": {"dopant": "Tb", "codopant": "Ca", "share": 25}, "added_cations_1e14_per_cm2": {"Ca": 1.81, "Tb": 5.44}, "method": "Learned potentials made this structure. NEP89 quenched the two films, and PET-MAD relaxed them, and then, with every mass set to 25 u, melted the middle of the stack at 5000 K, held it at 3200 K for 4.5 ps, cooled it to 1400 K in 9 ps and then to 100 K, and relaxed it. r²SCAN in our DFT code at 500 eV (PAW, Γ point, dipole correction) then relaxed it for up to 12 steps, towards 0.12 eV/Å. Atoms tagged 0 stayed where the potentials put them, and those tagged 2 moved as one body. The undoped stacks' and crystalline oxides' values were calculated beforehand in our DFT code, with the same PAW files. A threshold shift is the vacuum step of a blank, which is the same stack with a layer of HfO₂, less this stack's. The learned potential is poor for open 4f shells, so it melted Y in place of Tb, and only the DFT relaxation tells the two apart. There Tb is trivalent, with its 4f electrons held in the core, so their levels are left out of the gap.", "check_against_measurements": "This method missed its check: for six elements, differences between mean shifts were 0.32 V off, where 0.25 was allowed and predicting no change gives 0.44. That supports a large change's direction, and not its size. The other quantities are unchecked. No measured shift was compared for Ca. No measured shift was compared for Tb.", "limits": "There is no silicon channel, gate metal or fixed charge, and the layer was put at the interface by hand. The potentials have no explicit long-range electrostatics. PET-MAD's energies favour large dipoles more than r²SCAN's do, so it probably exaggerates differences between layers. The slab's free faces can set its gap. The melt's height is fixed by an assumed volume for each oxide, which the added thickness mostly repeats.", "note": "This is one small glass. Its step scatters from glass to glass by 0.6 to 1.2 V, depending on the layer, so only the mean of many is a prediction. A state's shares are as our DFT code divides it among the atoms, and another division would give other shares.", "caution": "Some of these results are doubtful; see the notes after them.", "zero_of_the_shifts": "The blank only adds HfO₂ to HfO₂, which should shift nothing, yet its vacuum step lies 0.26 ± 0.05 V from that of the stack with no layer, for an unknown cause. So the zero of these shifts is unsure by about that much, and those from the blank were mostly more negative than the measured ones.", "threshold_shift_of_all_cells_V": {"mean": -0.544, "standard_error": 0.074, "cells": 127, "mean_from_the_stack_with_no_layer": -0.282}, "r2SCAN": {"vacuum_step_hafnia_less_silica_eV": -1.252, "slab_gap_eV": 3.856, "highest_filled_state_shares": {"O": 0.95, "Si": 0.04, "Hf": 0.01, "Ca": 0.0, "Tb": 0.0}, "lowest_empty_state_shares": {"O": 0.41, "Si": 0.0, "Hf": 0.59, "Ca": 0.0, "Tb": 0.0}, "threshold_shift_V": -0.165, "largest_force_left_eV_per_angstrom": 0.049, "dopants": {"Ca": {"effective_coordination_number": 5.12, "oxygen_bond_angstrom": 2.401, "share_of_its_oxygens_on_Si": 0.67, "share_of_its_oxygens_on_Hf": 0.42}, "Tb": {"effective_coordination_number": 5.85, "oxygen_bond_angstrom": 2.303, "share_of_its_oxygens_on_Si": 0.63, "share_of_its_oxygens_on_Hf": 0.53}}, "Si_O_Si_bridges": 39, "oxygens_on_one_Si": 18, "O_O_bonds": 0}, "structure_from_the_learned_potentials": {"cell_angstrom": [10.5, 10.5, 29.0], "elements": "O O O O O O Si O O O O O Si Si O O Si O O Si O O Si Si O O O Si O Si Si O O O O O Si O O O Si O O Si Si Si O Si Si Si Si Si O O Si Si O O O O O Si O O Si O O O O O O O Hf O Hf Hf O Hf Hf Hf O Hf O O O O O O O Hf Hf O Hf Hf O O O O Hf O O O Hf O O O O Hf O O O O O Hf O O O Hf Hf Hf O Hf O O O Hf Hf O O O O O O O O O O Hf Hf O O O Hf O Ca O Tb O O O O Tb O Tb Tb Tb O Tb O Ca O O O", "tags": "1101110100001111010000111111010101100110101000101111100111111001100000012111212122221221212121112122112121121112211121111222212211221222212111221111111111111111111", "positions_angstrom": [[0.005, 2.07, 13.84], [0.735, 6.242, 12.006], [5.738, 10.232, 6.299], [4.671, 3.384, 12.544], [5.044, 4.693, 14.749], [4.631, 2.328, 10.061], [6.43, 6.566, 7.527], [9.323, 8.182, 14.062], [1.25, 0.537, 7.412], [0.655, 1.933, 5.292], [3.642, 8.702, 6.737], [6.142, 5.999, 9.049], [4.569, 9.478, 14.29], [4.921, 6.488, 10.008], [10.066, 1.306, 9.082], [3.432, 9.838, 13.195], [0.728, 7.141, 7.928], [2.216, 1.92, 9.458], [9.621, 7.134, 5.382], [8.644, 1.46, 8.266], [10.139, 5.967, 7.686], [3.02, 0.403, 5.619], [4.965, 3.645, 10.939], [8.928, 8.832, 12.661], [3.906, 9.177, 15.724], [7.468, 1.95, 12.12], [9.716, 8.281, 11.356], [3.861, 3.859, 13.952], [0.461, 9.756, 5.186], [6.223, 7.622, 12.588], [0.999, 1.764, 8.449], [4.27, 5.055, 10.508], [2.16, 6.698, 7.276], [0.914, 7.348, 9.513], [9.254, 3.674, 11.29], [4.944, 6.432, 6.813], [1.363, 0.512, 5.796], [7.791, 2.338, 9.337], [5.234, 8.028, 13.846], [7.773, 0.113, 8.04], [3.639, 1.134, 9.554], [8.379, 9.39, 5.87], [6.58, 3.931, 10.937], [7.14, 9.61, 6.927], [4.124, 10.233, 6.677], [3.674, 7.267, 7.448], [5.748, 0.065, 14.295], [10.28, 2.947, 6.277], [0.647, 7.525, 11.083], [9.243, 5.378, 15.265], [2.532, 9.992, 11.875], [7.938, 2.896, 10.861], [8.869, 4.492, 13.986], [0.056, 8.493, 7.333], [9.87, 8.713, 5.88], [2.783, 2.358, 16.296], [1.345, 0.58, 12.079], [1.824, 8.536, 11.685], [3.827, 2.554, 17.539], [1.546, 3.367, 16.291], [0.271, 5.811, 14.863], [9.252, 5.818, 6.329], [8.962, 2.128, 6.815], [7.3, 8.887, 12.439], [0.272, 0.562, 13.322], [9.746, 4.379, 5.686], [3.961, 7.389, 9.043], [6.796, 8.162, 7.59], [7.65, 5.815, 6.735], [4.055, 0.388, 8.17], [0.745, 3.134, 7.592], [3.476, 10.463, 10.654], [5.193, 6.589, 22.283], [3.349, 0.215, 18.845], [7.487, 0.883, 13.879], [10.466, 7.534, 19.599], [5.192, 2.705, 23.757], [7.001, 0.249, 19.376], [3.442, 4.001, 23.387], [2.29, 9.42, 17.079], [1.693, 2.706, 23.759], [6.944, 9.252, 23.384], [10.443, 0.223, 21.998], [6.942, 2.752, 21.802], [0.071, 5.326, 18.868], [5.195, 7.958, 23.754], [5.192, 10.398, 23.809], [6.802, 4.269, 17.801], [3.44, 2.751, 21.802], [3.579, 8.995, 19.843], [3.442, 9.252, 23.384], [0.075, 10.128, 17.364], [6.94, 4.002, 23.387], [0.089, 3.474, 19.717], [5.566, 9.403, 20.024], [4.813, 3.958, 19.711], [3.442, 0.224, 21.995], [6.719, 6.731, 17.99], [8.69, 6.588, 22.285], [10.446, 8.002, 21.798], [1.515, 1.46, 20.221], [8.545, 6.706, 20.101], [10.443, 9.249, 23.386], [2.161, 3.874, 19.564], [3.444, 5.474, 21.997], [1.367, 9.134, 19.368], [8.564, 4.042, 19.658], [1.692, 6.588, 22.282], [8.613, 1.26, 20.171], [8.188, 6.43, 15.881], [5.048, 6.782, 20.166], [8.693, 7.957, 23.755], [8.692, 10.398, 23.814], [6.846, 7.813, 19.559], [9.739, 7.314, 17.752], [3.638, 8.16, 18.127], [10.443, 2.749, 21.805], [6.712, 3.239, 19.575], [10.462, 0.22, 19.317], [3.491, 5.496, 19.46], [9.279, 10.473, 12.749], [5.194, 1.338, 22.284], [3.444, 8.001, 21.8], [1.692, 5.147, 23.81], [5.192, 5.148, 23.811], [8.452, 5.538, 18.032], [1.692, 1.338, 22.286], [8.694, 2.707, 23.759], [9.494, 4.434, 16.607], [7.277, 9.313, 18.038], [8.689, 5.148, 23.813], [6.941, 5.474, 21.997], [5.368, 1.522, 20.207], [6.946, 8.002, 21.799], [1.692, 7.956, 23.753], [6.945, 0.226, 21.996], [1.693, 10.397, 23.812], [3.442, 2.176, 19.548], [10.441, 4.002, 23.388], [9.178, 9.244, 19.764], [7.012, 2.56, 14.765], [1.887, 6.696, 20.177], [8.694, 1.339, 22.287], [10.44, 5.474, 21.999], [4.879, 6.979, 16.492], [10.34, 2.108, 18.331], [10.407, 1.552, 16.13], [2.441, 4.405, 13.571], [3.366, 5.564, 17.528], [5.315, 7.466, 11.231], [2.148, 0.888, 16.349], [5.789, 2.991, 16.437], [1.565, 7.776, 16.313], [6.867, 4.23, 13.277], [1.216, 5.545, 16.878], [0.287, 4.268, 12.867], [8.57, 0.339, 15.457], [8.9, 8.759, 16.305], [6.972, 6.283, 12.874], [1.131, 7.784, 14.092], [0.744, 10.092, 14.495], [3.781, 2.539, 14.987], [6.736, 1.754, 18.127]]}, "structure_after_r2SCAN": {"cell_angstrom": [10.5, 10.5, 29.0], "elements": "O O O O O O Si O O O O O Si Si O O Si O O Si O O Si Si O O O Si O Si Si O O O O O Si O O O Si O O Si Si Si O Si Si Si Si Si O O Si Si O O O O O Si O O Si O O O O O O O Hf O Hf Hf O Hf Hf Hf O Hf O O O O O O O Hf Hf O Hf Hf O O O O Hf O O O Hf O O O O Hf O O O O O Hf O O O Hf Hf Hf O Hf O O O Hf Hf O O O O O O O O O O Hf Hf O O O Hf O Ca O Tb O O O O Tb O Tb Tb Tb O Tb O Ca O O O", "tags": "1101110100001111010000111111010101100110101000101111100111111001100000012111212122221221212121112122112121121112211121111222212211221222212111221111111111111111111", "positions_angstrom": [[-0.031, 1.988, 13.761], [0.778, 6.227, 11.976], [5.738, 10.232, 6.299], [4.671, 3.32, 12.478], [5.057, 4.584, 14.7], [4.652, 2.334, 9.989], [6.43, 6.566, 7.527], [9.323, 8.094, 13.962], [1.25, 0.537, 7.412], [0.655, 1.933, 5.292], [3.642, 8.702, 6.737], [6.142, 5.999, 9.049], [4.624, 9.457, 14.261], [4.913, 6.476, 10.0], [10.065, 1.306, 9.079], [3.454, 9.788, 13.19], [0.728, 7.141, 7.928], [2.219, 1.896, 9.457], [9.621, 7.134, 5.382], [8.644, 1.46, 8.266], [10.139, 5.967, 7.686], [3.02, 0.403, 5.619], [4.983, 3.632, 10.891], [8.932, 8.777, 12.579], [4.026, 9.164, 15.717], [7.518, 1.963, 12.066], [9.736, 8.236, 11.282], [3.874, 3.761, 13.895], [0.461, 9.756, 5.186], [6.24, 7.594, 12.545], [0.999, 1.764, 8.449], [4.264, 5.04, 10.485], [2.16, 6.698, 7.276], [0.958, 7.335, 9.493], [9.304, 3.674, 11.151], [4.944, 6.432, 6.813], [1.363, 0.512, 5.796], [7.769, 2.353, 9.288], [5.287, 8.003, 13.827], [7.773, 0.113, 8.04], [3.653, 1.128, 9.55], [8.379, 9.39, 5.87], [6.591, 3.933, 10.9], [7.14, 9.61, 6.927], [4.124, 10.233, 6.677], [3.674, 7.267, 7.448], [5.778, 0.067, 14.21], [10.28, 2.947, 6.277], [0.681, 7.507, 11.053], [9.276, 5.236, 15.162], [2.574, 9.968, 11.859], [7.96, 2.912, 10.805], [8.904, 4.409, 13.848], [0.056, 8.493, 7.333], [9.87, 8.713, 5.88], [2.803, 2.181, 16.186], [1.383, 0.559, 12.017], [1.854, 8.524, 11.643], [3.844, 2.322, 17.435], [1.573, 3.193, 16.197], [0.29, 5.708, 14.776], [9.252, 5.818, 6.329], [8.962, 2.128, 6.815], [7.309, 8.852, 12.348], [0.275, 0.499, 13.223], [9.746, 4.379, 5.686], [3.961, 7.389, 9.043], [6.796, 8.162, 7.59], [7.65, 5.815, 6.735], [4.055, 0.388, 8.17], [0.745, 3.134, 7.592], [3.54, 10.467, 10.664], [5.262, 6.275, 22.153], [3.418, -0.058, 18.714], [7.546, 0.836, 13.805], [10.55, 7.264, 19.465], [5.262, 2.391, 23.626], [7.008, -0.003, 19.216], [3.512, 3.687, 23.256], [2.376, 9.256, 16.995], [1.762, 2.392, 23.628], [7.013, 8.938, 23.254], [10.512, -0.092, 21.868], [7.012, 2.437, 21.672], [0.139, 5.065, 18.749], [5.264, 7.643, 23.624], [5.262, 10.083, 23.678], [6.88, 4.053, 17.748], [3.51, 2.436, 21.671], [3.631, 8.715, 19.737], [3.512, 8.937, 23.254], [0.12, 9.897, 17.249], [7.01, 3.687, 23.256], [0.175, 3.227, 19.618], [5.618, 9.123, 19.911], [4.886, 3.672, 19.595], [3.512, -0.091, 21.864], [6.818, 6.514, 17.878], [8.76, 6.273, 22.154], [10.516, 7.688, 21.667], [1.582, 1.166, 20.094], [8.63, 6.422, 19.964], [10.512, 8.935, 23.255], [2.238, 3.611, 19.468], [3.513, 5.16, 21.867], [1.422, 8.887, 19.259], [8.651, 3.77, 19.575], [1.762, 6.273, 22.152], [8.645, 0.952, 20.034], [8.199, 6.258, 15.772], [5.14, 6.485, 20.044], [8.762, 7.642, 23.625], [8.762, 10.084, 23.683], [6.932, 7.565, 19.451], [9.897, 7.051, 17.589], [3.7, 7.901, 18.027], [10.513, 2.435, 21.674], [6.798, 2.978, 19.485], [10.5, -0.042, 19.2], [3.581, 5.22, 19.333], [9.293, 10.414, 12.644], [5.263, 1.024, 22.153], [3.513, 7.686, 21.669], [1.762, 4.833, 23.679], [5.262, 4.833, 23.68], [8.533, 5.284, 17.944], [1.762, 1.023, 22.155], [8.763, 2.392, 23.628], [9.534, 4.241, 16.462], [7.299, 9.089, 17.882], [8.758, 4.833, 23.682], [7.011, 5.159, 21.866], [5.42, 1.235, 20.08], [7.016, 7.688, 21.668], [1.762, 7.642, 23.623], [7.014, -0.089, 21.866], [1.763, 10.083, 23.681], [3.502, 1.901, 19.429], [10.511, 3.687, 23.258], [9.232, 8.942, 19.609], [7.112, 2.497, 14.726], [1.97, 6.424, 20.042], [8.764, 1.025, 22.157], [10.51, 5.16, 21.868], [4.94, 6.794, 16.378], [10.388, 1.866, 18.247], [10.433, 1.373, 16.035], [2.466, 4.346, 13.542], [3.475, 5.31, 17.41], [5.286, 7.454, 11.224], [2.168, 0.713, 16.249], [5.809, 2.822, 16.372], [1.762, 7.601, 16.148], [6.865, 4.186, 13.244], [1.291, 5.388, 16.753], [0.316, 4.2, 12.767], [8.578, 0.182, 15.368], [8.913, 8.575, 16.228], [6.988, 6.255, 12.816], [1.138, 7.684, 13.998], [0.742, 10.009, 14.378], [3.796, 2.406, 14.879], [6.769, 1.534, 18.003]]}, "notes_on_the_results": {"known_limit": "Where our DFT code holds a lanthanide's 4f shell in the core, it uses pslibrary's PAW files with an added f projector. That projector was set by agreement with VASP, so a repeat in VASP isn't wholly independent. "}, "run_times": ["melt and quench of 2 cells with the learned potential PET-MAD, 64 runs (163 atoms): 2,043 to 5,479 s each on 4 vCPUs (AMD EPYC, Intel Xeon).", "r²SCAN relaxation in our DFT code, 127 runs (163 atoms): 131 to 1,026 s each on 16 vCPUs (AMD EPYC, Intel Xeon).", "HSE06 single point in our DFT code, 4 runs (163 atoms): 568 to 912 s each on 16 vCPUs (AMD EPYC, Intel Xeon)."]}